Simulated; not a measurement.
{"formula": "LaMg2Co", "space_group": "Cmcm", "property": "magnetic ordering temperature, exchange couplings and magnons", "method": {"name": "r²SCAN linear response, with a classical Monte Carlo", "program": "The DFT code and UppASD 6.0.2"}, "notes": ["These values belong to the calculated collinear order, which may well not be the real one, and another order would have others.", "The spins are turned slightly, with all the electrons free to relax, and the energy is mapped on E = −Σ J e·e over pairs of unit vectors, so a positive J favours parallel spins.", "The model leaves out anisotropy, which can hold a collinear order against a small gain.", "The Curie–Weiss temperature is much rougher than an ordering temperature, and can have the wrong sign where couplings compete.", "A coupling's neighbours are the number of such pairs that an atom of its first site has, on average.", "The remaining notes are on the crystal's structure and ground state.", "r²SCAN puts the magnetic metals Cr, Fe and Co too low in energy beside many of their compounds, so one that has been made can seem unstable, most of all where that element is among its competing phases.", "r²SCAN can give a metal moments that are too large, or that the real one lacks, and can choose the wrong order."], "caution": "Some of these results are doubtful; see the notes after them.", "values": {"neel_temperature_K": null, "mean_field_temperature_K": null, "curie_weiss_temperature_K": 269, "model_keeps_the_order": false, "magnon_bandwidth_meV": null, "mean_spins_with_what_they_induce_μB": {"Co": 1.32}, "chief_couplings": [{"pair": "Co–Co", "distance_Å": 4.04, "neighbours": 2, "spins": "parallel", "J_meV": 19.8}, {"pair": "Co–Co", "distance_Å": 4.86, "neighbours": 2, "spins": "parallel", "J_meV": -4.9}, {"pair": "Co–Co", "distance_Å": 4.86, "neighbours": 2, "spins": "opposed", "J_meV": -2.1}, {"pair": "Co–Co", "distance_Å": 5.56, "neighbours": 4, "spins": "parallel", "J_meV": 4.1}, {"pair": "Co–Co", "distance_Å": 6.4, "neighbours": 1, "spins": "parallel", "J_meV": -3.4}, {"pair": "Co–Co", "distance_Å": 6.4, "neighbours": 1, "spins": "opposed", "J_meV": -1.3}, {"pair": "Co–Co", "distance_Å": 7.19, "neighbours": 1, "spins": "opposed", "J_meV": 6.2}, {"pair": "Co–Co", "distance_Å": 7.19, "neighbours": 1, "spins": "parallel", "J_meV": 3.4}, {"pair": "Co–Co", "distance_Å": 8.25, "neighbours": 2, "spins": "parallel", "J_meV": 4.2}, {"pair": "Co–Co", "distance_Å": 8.25, "neighbours": 2, "spins": "opposed", "J_meV": 2.7}]}, "structure": {"cell": {"a": 4.042, "b": 10.354, "c": 8.775}, "sites": [["La", "4c", 0, 0.0612, 0.25], ["Mg", "8f", 0, 0.3455, 0.053], ["Co", "4c", 0, 0.7748, 0.25]], "relaxed_in": "r²SCAN", "starting_structure": "a calculated one from the Alexandria database"}, "ground_state": {"method": "r²SCAN", "program": "dft", "energy_above_hull_meV_per_atom": 107, "magnetic_order": "antiferromagnetic"}, "notes_on_the_results": {"notes": ["In this calculation it is a metal. The moment on La (0.16 μB) counts as induced, and not as a spin. Induced moments are by Hirshfeld's partitioning.", "All of one atom's couplings add up to: Co +60.1 meV. In such a sum each counts as positive where it favours this order. The model fades them out between 12 and 24 Å, and each sum is of the faded ones, though the chief couplings are given whole. Pairs that the crystal's symmetry relates have different couplings in this order, which no Heisenberg model on a rigid lattice would give. The couplings are therefore averaged, and then add up to: Co +67.6 meV. In the model, parallel spins lie 0.97 meV per spin below this order, with the structure held.", "Cooled in UppASD, the model ends in a spiral or canted state, 3.3 meV per spin below this order. That gain is 9.0% of the cooled state's energy. In that state the Co–Co pairs at 7.19 Å that are opposed in this order have a mean cosine of +0.71, and the Co–Co pairs at 8.25 Å that are opposed in this order have a mean cosine of +0.71. That is for the averaged couplings. With those that were calculated, a small turn lowers this order's energy markedly, so a canted state or another order may lie lower.", "In a classical Monte Carlo (UppASD) the cooled state orders at 181 K, against 286 K in mean field. Since that state isn't the collinear order that was calculated, neither of its temperatures is given as a value. Couplings from small turns may not hold so far from the calculated order, so they suggest only that turning some spins would lower it.", "The response is on a k-mesh of 288 points, with a smearing of 0.1 eV.", "A metal's distant couplings converge slowly. In our test on 142 metals of up to 16 atoms, by the force theorem, a k-mesh 1.5 times as fine, with the couplings faded out by 36 Å, changed the mean-field temperature by a median 1%. It changed those stiffnesses and magnon speeds that we would give as values by a median 3%, and one in ten by over 14%, and it reversed the order's stability against small turns in 9 of the metals.", "The remaining notes are on the crystal's structure and ground state.", "In its magnetic order, a distortion shifts atoms by up to 0.01 Å, which is averaged out in the structure that is given."]}, "run_times": {"this_property": ["r²SCAN single point (16 atoms, 40 k-points, spin-polarised, light settings): 22 s on 4 vCPUs (AMD EPYC).", "r²SCAN single point with exchange couplings (16 atoms, 288 k-points, spin-polarised): 8.8 min on 60 vCPUs (Intel Xeon).", "UppASD, classical Heisenberg Monte Carlo temperature scan with the model's ground state (4 spins and 1,260 couplings per cell, supercells of some thousands of spins): 15 min on 2 vCPUs (AMD EPYC).", "Together these used 9.3 vCPU-hours."]}}